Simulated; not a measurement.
{"formula": "V3AuC2", "space_group": "P6_3/mmc", "property": "electric field gradients and quadrupole couplings", "method": {"name": "r²SCAN", "program": "dft", "known_error": "These runs use's own PAW data, which differ from the ground state's."}, "notes": ["The gradients are for atoms at rest. Vzz is the tensor's principal value of largest size. A coupling is the size of eQVzz/h, for the isotope's tabulated quadrupole moment Q (Stone, IAEA, INDC(NDS)-0833, 2021). A site's number counts its element's sites in the structure's order.", "Spin–orbit coupling is left out, which can move the gradients at and beside Au. In our tests it moved some heavy elements' by next to nothing, and Bi's in Bi₂Se₃ by over half."], "caution": "Some of these results are doubtful; see the notes after them.", "values": {"sites": {"V1": {"Vzz_1e21_V_per_m2": -1.28, "asymmetry": 0.0, "isotope": "51V", "quadrupole_coupling_size_MHz": 1.61, "highest_NQR_line_MHz": 0.346}, "V2": {"Vzz_1e21_V_per_m2": 3.13, "asymmetry": 0.0, "isotope": "51V", "quadrupole_coupling_size_MHz": 3.94, "highest_NQR_line_MHz": 0.843}, "Au": {"Vzz_1e21_V_per_m2": -16.4, "asymmetry": 0.0, "Vzz_axis": "along c", "isotope": "197Au", "quadrupole_coupling_size_MHz": 217, "highest_NQR_line_MHz": 108}, "C": {"Vzz_1e21_V_per_m2": 0.41, "asymmetry": 0.0}}}, "structure": {"cell": {"a": 2.952, "c": 17.971}, "sites": [["V", "2a", 0, 0, 0], ["V", "4f", "1/3", "2/3", 0.1238], ["Au", "2b", 0, 0, 0.25], ["C", "4f", "1/3", "2/3", 0.5691]], "relaxed_in": "r²SCAN", "starting_structure": "a calculated one from the Open Quantum Materials Database"}, "ground_state": {"method": "r²SCAN", "program": "dft", "energy_above_hull_meV_per_atom": 48, "magnetic_order": "none"}, "notes_on_the_results": {"notes": ["By Löwdin's projections in the DFT code, Au's d orbitals hold 9.62 electrons, and dxy + dx²−y² − (dxz + dyz)/2 − dz² is +0.05, with z along the axis of Vzz. These counts move charge from anions to cations, so they compare only between sites with like neighbours, and to about 0.03 electron. A positive imbalance makes Vzz more positive, but uneven p orbitals, which aren't counted, often outweigh it.", "The gradient at Au is less sure than the known error says. Those of linear gold(I) were 11 to 38% too small, and those of square-planar gold(III) up to 1.9 mm/s off, most of all where the measured one is near zero.", "At V1, V2 and C, a coarser mesh of k-points may change the gradient by up to a quarter, or by 0.04 × 10²¹ V/m² where it is small."]}, "run_times": {"this_property": ["r²SCAN single point with electric field gradients (12 atoms, 1,936 k-points): 91 s on 4 vCPUs (Intel Xeon).", "r²SCAN single point with electric field gradients on a coarser k-mesh as a check (12 atoms, 867 k-points): 34 s on 4 vCPUs (Intel Xeon).", "r²SCAN single point (12 atoms, 867 k-points): 18 s on 4 vCPUs (AMD EPYC).", "Together these used 9.5 vCPU-minutes."]}}